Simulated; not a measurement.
{"formula": "Sr2Mg3AlSn4", "space_group": "P-4m2", "property": "optical response and colour of a metal", "method": {"name": "r²SCAN", "program": "dft", "known_error": "In our tests on 21 metals, its reflectance near 633 nm missed the measured one by 4 percentage points in the median, but by 19 to 28 in copper, TiN and AuAl₂, and in an earlier test by 38 in VN."}, "notes": ["The spectrum is that of independent particles, without local fields or spin–orbit coupling. The free electrons' damping isn't calculated, but taken as 0.1 eV. The transitions between bands are smeared by 0.1 eV, and their lifetimes, which would smooth peaks and dips, are left out.", "A reflectance is a flat surface's at normal incidence, and the colour is that of its mirror reflection in daylight. They and ε are means over polarisations. The film is free-standing and has that mean ε, and the sunlight is AM1.5G. The sphere is far smaller than the wavelength, and a value for a range is a mean over photon energy.", "The lowest plasmon is taken as the first energy at which ε₁ rises through zero with an ε₂ under 2, or under 5 if that zero is sharp. The strongest peak of energy loss can lie far higher. Over 8 eV ε₁ often grazes zero, so the plasmon can be many eV wide, and another zero could have counted. Its energy hasn't been tested against measurement."], "values": {"unscreened_plasma_energy_of_free_electrons_eV": 4.43, "least_unscreened_plasma_energy_over_polarisations_eV": 0.4, "polarisation_of_plasmon_and_onset": "across c", "lowest_plasmon_eV": 11.84, "interband_onset_eV": null, "reflectance_percent": {"450 nm": 60, "550 nm": 50, "633 nm": 48, "650 nm": 48}, "permittivity_at_633_nm": {"ε1": 12, "ε2": 20}, "interband_ε2": {"0.5 eV": 22, "0.75 eV": 8.8, "1 eV": 8.7, "1.25 eV": 8.8, "1.5 eV": 10, "2 eV": 20, "3 eV": 20, "5 eV": 4.3}, "colour_CIELAB": {"L*": 77, "a*": 2, "b*": -8, "C*": 8}, "sunlight_absorbed_by_an_opaque_piece_percent": 44, "daylight_through_a_10_nm_film_percent": 20, "width_of_hyperbolic_range_eV": 0.88, "absorption_of_a_small_sphere_in_water_um2_per_um3": {"400 to 700 nm": 10, "700 to 1350 nm": 7.0}, "mean_interband_ε2_from_800_to_2500_nm": 10}, "structure": {"cell": {"a": 4.852, "c": 11.707}, "sites": [["Sr", "2g", 0, 0.5, 0.2585], ["Mg", "1a", 0, 0, 0], ["Mg", "2g", 0, 0.5, 0.6313], ["Al", "1b", 0.5, 0.5, 0], ["Sn", "1c", 0.5, 0.5, 0.5], ["Sn", "1d", 0, 0, 0.5], ["Sn", "2g", 0, 0.5, 0.868]], "relaxed_in": "r²SCAN", "starting_structure": "a calculated one from the Alexandria database"}, "ground_state": {"method": "r²SCAN", "program": "dft", "energy_above_hull_meV_per_atom": 58, "magnetic_order": "none"}, "notes_on_the_results": {"notes": ["The free electrons' plasma energy is 4.43 eV (5.4 across c and 0.4 along c). The plasmon is given for light polarised across c, where the crystal conducts best. That polarisation's ε₁ first rises through zero at 1.47 eV, but with an ε₂ of 9.9 that is too damped to count as a plasmon. The lowest zero that is sharp, or has little loss, is the plasmon at 11.84 eV.", "Up to 8 eV, the mean ε₂ of the transitions between bands has a local peak of 27 at 2.6 eV. For light polarised across c, the ε₂ of the transitions between bands is already over 1 at 0.3 eV, the lowest energy that is looked at, so no onset is given. A clear window, in which it stays under 1 just above the plasmon, is looked for only where the plasmon lies under 5 eV.", "At 633 nm, depending on the polarisation, it reflects 46% across c and 54% along c, a contrast of 8 points.", "Between 0.5 and 5 eV, a small sphere of it in water absorbs with its most prominent peak at 1.39 eV, where its cross-section for each volume is 11 μm² per μm³ and ε is −2.4 + 9.7i for the polarisation that absorbs most. By 5 eV that cross-section has risen further, to 105. The sphere's plasmon needs ε₁ near −3.5 and a small ε₂.", "From 0.3 eV, the lowest energy that is looked at, to 1.18 eV the crystal is hyperbolic: ε₁ is negative for one polarisation and positive for another, and in both larger in size than ε₂. The loss matters least at 0.68 eV, where ε is −62 + 23i across c and 23 + 2.5i along c. Its upper end is set by the negative ε₁, and just beyond it ε is −10 + 10i across c."]}, "run_times": {"this_property": ["r²SCAN single point with independent-particle optics (10 atoms, 256 k-points, 128-point k-mesh for the optics, 142 bands, k·p interpolation between the k-points): 2.1 min on 4 vCPUs (AMD EPYC)."]}}